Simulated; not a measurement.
{"formula": "TaS5", "space_group": "P2_1/m", "property": "surface energy and work function", "of": {"face": "(0 1 1)", "termination": "S (out of TaS), with half a plane of S at 0.97 Å, S at 1.66 Å, Ta (out of TaS) at 1.87 Å and S at 3.41 Å beneath it as cut"}, "method": {"name": "r²SCAN+rVV10 on a slab", "program": "dft"}, "notes": ["The cut isn't flat, but goes round some atoms.", "The cut breaks 2.2 S–S (2.00 Å) bonds per nm², for the two new faces together.", "The slab is bare and stoichiometric. A learned potential (PET-OMat) chose its cut and starting positions, from which r²SCAN+rVV10 relaxed it, with its middle held.", "The values leave out spin–orbit coupling."], "caution": "Some of these results are doubtful; see the notes after them.", "values": {"surface_energy_J_per_m2": null, "work_function_eV": null}, "structure": {"cell": {"a": 3.459, "b": 11.832, "c": 6.506, "beta": 105.35}, "sites": [["Ta", "2e", 0.2309, 0.25, 0.0852], ["S", "2e", 0.5837, 0.25, 0.8077], ["S", "4f", 0.147, 0.0499, 0.9227], ["S", "4f", 0.1451, 0.6628, 0.6651]], "relaxed_in": "r²SCAN+rVV10", "starting_structure": "a calculated one from the Alexandria database", "slab": {"atoms": 24, "thickness_A": 11.1, "surface_cell": {"a": 3.46, "b": 13.5, "gamma": 97.3}}}, "ground_state": {"method": "r²SCAN+rVV10", "program": "dft", "energy_above_hull_meV_per_atom": 101, "magnetic_order": "none"}, "notes_on_the_results": {"notes": ["More than 3.5 Å below the face, neighbouring atoms move 1.2 Å against each other as the slab relaxes, so it may no longer be a piece of this crystal. So its figures are unreliable, and none is given as a value."], "on_the_method": {"known_error": "None applies, since it gives no value."}}, "run_times": {"this_property": ["The learned potential PET-OMat, first guess at the structure, which DFT may not use (12 atoms): 12 s on 4 vCPUs (AMD EPYC).", "The learned potential PET-OMat, screening and relaxations of candidate slabs, 3 runs (at most 112 atoms): from 82 s (1 face) to 4.6 min (15 faces) on 16 vCPUs, summing to 7.9 min.", "r²SCAN+rVV10 relaxation in a fixed cell (24 atoms, 44 k-points, cell with vacuum, 6 steps): 3 s on one H100 GPU.", "r²SCAN+rVV10 single point (24 atoms, 80 k-points, cell with vacuum): 3 s on one H100 GPU.", "r²SCAN+rVV10 single point, 3 runs (12 atoms): from 16 s (768 k-points) to 45 s (880 k-points) on 16 vCPUs (AMD EPYC), summing to 94 s.", "r²SCAN+rVV10 relaxation in a fixed cell, 2 runs (cell with vacuum): 46 s (24 atoms, 33 k-points, 8 steps) and 2.1 min (48 atoms, 22 k-points, 7 steps) on 16 vCPUs (Intel Xeon).", "r²SCAN+rVV10 single point, 2 runs (cell with vacuum): 33 s (24 atoms, 64 k-points) and 2.0 min (48 atoms, 48 k-points) on 16 vCPUs (Intel Xeon).", "Together these used 4.0 vCPU-hours and 7 s of an H100.", "These runs were for 3 cuts of its faces together."]}}